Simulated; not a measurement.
{"formula": "TaRuAs", "space_group": "F-43m", "property": "point defect", "of": {"defect": "S on As's site"}, "method": {"name": "DD-RSH-CAM supercell at one k-point, with the atoms held where r²SCAN left them after a search in PBEsol, and corrected for its size", "program": "VASP 6.6.1, with our DFT code for the band gap and the permittivities, and pydefect 0.10.1 for the correction", "known_error": "Seventeen donors' levels were 0.19 eV from measured ones on average, but the six deeper than 0.1 eV were 0.4 off and the worst 1.7."}, "notes": ["Charges from +1 to −1 were calculated, in a supercell of 48 atoms whose images lie 10.3 Å apart. There, at one mean-value k-point, away from Γ, VASP relaxed ten defect structures with PBEsol, and then, with r²SCAN, the best at each charge that the defect held. A relaxation stops, often at its first step in the second functional, once it is predicted to gain under 4 meV more in the first or 8 meV in the second, and that gain is counted. One that runs out of steps may have up to 50 meV left. The size correction (after Kumagai and Oba) uses a static permittivity of 29.", "Only the nearest neighbours are listed, so longer bonds may be left out.", "A shallow level's depth isn't the hybrid's own, since the model takes its mass and permittivity from the study in r²SCAN."], "caution": "Some of these results are doubtful; see the notes after them.", "values": {"host_band_gap_eV": 1.12, "stable_charges": [1, 0], "transition_levels": [{"charges": "+1/0", "above_valence_band_eV": 1.12, "below_conduction_band_eV": 0.0, "kind": "shallow donor"}]}, "structure": {"cell": {"a": 5.934}, "sites": [["Ta", "4a", 0, 0, 0], ["Ru", "4c", 0.25, 0.25, 0.25], ["As", "4b", 0.5, 0.5, 0.5]], "relaxed_in": "r²SCAN", "starting_structure": "a calculated one from the Alexandria database"}, "ground_state": {"method": "r²SCAN", "program": "our DFT code", "energy_above_hull_meV_per_atom": 0, "magnetic_order": "none"}, "notes_on_the_results": {"notes": ["VASP then ran DD-RSH-CAM on two of the defect's structures and on the perfect cell, with the atoms held. Those are the states that were stable in r²SCAN or might become so, and the hybrid hasn't tested any other charge. The valence-band top is the perfect cell's highest level, moved by r²SCAN's step from its k-point to the true top, and the gap of 1.1 eV is DD-RSH-CAM's by our DFT code. These values leave out spin–orbit coupling, which narrows the ground state's gap by 0.02 eV. DD-RSH-CAM's share of exact exchange falls from 100% at short range to 6% at long range, which is the inverse of the crystal's electronic permittivity, and is half way between at 0.3 Å. Where a band edge is made of d levels whose shell isn't full, DD-RSH-CAM's gap can be far too wide: by 1 to 3 eV in the monoxides from MnO to NiO (Liu et al., 2020, J. Phys.: Condens. Matter 32, 015502). In our tests it is 0.7 eV too wide in TiO₂, whose shell is empty, and in LiCoO₂, whose cobalt has no moment, it is 6.5 eV where HSE06 gives 4.2.", "As the Fermi level rises through the gap, the defect's charge goes from +1 to 0. (+1/0) is shallow: no deeper state of its electron was found, and a hydrogen-like model with a calculated band mass of 0.32 free-electron masses binds it by under 0.01 eV. No negative state was found to be stable in the gap.", "Counting from the valence-band top, the study from r²SCAN's energies, in HSE06's gap of 1.3 eV, has (+1/0) shallow, under 0.01 eV from the conduction-band bottom by a hydrogen-like model.", "At a charge of +1, it has 4 Ru at 2.52 Å and 6 Ta at 2.98 Å, where As had 4 Ru at 2.57 Å and 6 Ta at 2.97 Å.", "This method can miss carriers that trap themselves on low-spin Co in its oxides, so it may miss one on Ru here, and a shallow level may in truth be deep. At a charge of −1 the extra electrons spread widely from each of the search's usual starting structures that settled in PBEsol, whose conduction band lies too low. So four distorted starting structures were relaxed again at a k-point where that band lies 0.45 eV higher. The lowest structure that kept those electrons localised gave no such state back at the usual k-point, with its atoms held. A DX centre isn't ruled out.", "The remaining notes are on the crystal's structure and ground state.", "At its size, the gap in r²SCAN is typically 20 to 40% too narrow, by our tests, and can be under half the real one."]}, "run_times": {"this_property": ["Our DFT code, r²SCAN DFPT permittivity and Born charges with their ground state (3 atoms, 432 k-points, further k-points of its own for the field's response): 14 s on 4 vCPUs (AMD EPYC).", "Our DFT code, RPA@r²SCAN dielectric matrix at one q-point with its ground state (3 atoms, 2×2×2 k-mesh, 469 empty bands, 150 eV screening cutoff): 5 s on 4 vCPUs (Intel Xeon).", "Our DFT code, DD-RSH-CAM single point (3 atoms, 7×7×7 k-mesh): 14 s on 16 vCPUs (AMD EPYC).", "Our DFT code, DD-RSH-CAM's screened stand-in single point with band energies (3 atoms, 7×7×7 k-mesh, bands at 4 k-points): 30 s on 16 vCPUs (AMD EPYC).", "Our DFT code, r²SCAN single point (3 atoms, 6×6×6 k-mesh): 5 s on 4 vCPUs (Intel Xeon).", "Our DFT code, HSE06 single point with band energies (3 atoms, 7×7×7 k-mesh, bands at 4 k-points): 38 s on 16 vCPUs (AMD EPYC).", "Our DFT code, r²SCAN single point with band energies (3 atoms, 7×7×7 k-mesh, bands at 4 k-points): 4 s on 4 vCPUs (AMD EPYC).", "Our DFT code, r²SCAN DFPT Γ-point phonons, permittivity and Born charges with their ground state (3 atoms, 432 k-points, further k-points of its own for the field's response): 23 s on 4 vCPUs (AMD EPYC).", "pydefect, finite-size charge corrections, 12 runs: 2 to 3 s each on 4 vCPUs (AMD EPYC), summing to 32 s.", "Its runs, timed or not, include those on the perfect crystal, and the semilocal search for the defect's structures."]}}